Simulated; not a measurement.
{"formula": "Ba8Pt4Sc3O18", "space_group": "Pm-3m", "property": "a calculation that gave no result", "of": {"calculation": "magnetocrystalline anisotropy", "settings": {"functional": "r2SCAN", "self-consistent": false}}, "method": {"name": "magnetocrystalline anisotropy, for the crystal as relaxed in r²SCAN", "program": "dft"}, "notes": ["The remaining notes are on the crystal's structure and ground state.", "Without a U, r²SCAN can turn an insulating oxide or halide with moments into a metal.", "r²SCAN can give a metal moments that are too large, or that the real one lacks, and can choose the wrong order."], "caution": "The crystal's structure or ground state is in some doubt; see the notes after the results.", "structure": {"cell": {"a": 8.181}, "sites": [["Ba", "8g", 0.2393, 0.2393, 0.2393], ["Pt", "1a", 0, 0, 0], ["Pt", "3c", 0, 0.5, 0.5], ["Sc", "3d", 0.5, 0, 0], ["O", "6e", 0.245, 0, 0], ["O", "12h", 0.255, 0.5, 0]], "relaxed_in": "r²SCAN", "starting_structure": "a calculated one from the Materials Project"}, "ground_state": {"method": "r²SCAN", "program": "dft", "energy_above_hull_meV_per_atom": 0, "magnetic_order": "ferromagnetic", "kind_of_order_is_decided_in_this_method": false}, "notes_on_the_results": {"notes": ["No orbital moments are given, since the spins' response to spin–orbit coupling could not be solved. By its cubic symmetry the crystal has no anisotropy of second order.", "The remaining notes are on the crystal's structure and ground state.", "The ground state's Fermi level lies less than 0.1 eV below a gap of about 0.6 eV, with 1 hole between them for every 33 atoms.", "Spin–orbit coupling takes the ground state's density of states at the Fermi level from 0.42 to 0.58 per eV per atom. So large a change may come from a sharp peak, and is then unreliable."]}, "run_times": {"this_calculation": ["r²SCAN single point with force-theorem magnetic anisotropy, stopped by an error (33 atoms, 5×5×5 k-mesh, spin-polarised): 1.9 min on 16 vCPUs (Intel Xeon)."]}}